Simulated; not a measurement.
{"formula": "ZnCo2Se4", "space_group": "Fd-3m", "property": "refractive index and optical absorption", "method": {"name": "r²SCAN by independent particles, moved to HSE06's gap, without excitons, local fields, phonons or spin–orbit coupling", "program": "dft"}, "notes": ["The onsets share the error of HSE06's gap. In our tests on eight compounds of Cr, Fe, Co or Ni without moments, HSE06's gap was always wider than the measured one, by 0.5 to 2.3 eV, about as much as it lay above plain r²SCAN's.", "Coordinates of k are in the reciprocal axes of the conventional cell."], "caution": "Some of these results are doubtful; see the notes after them.", "values": {"refractive_index_at_long_wavelengths": 3.41, "electronic_permittivity": 11.6, "refractive_index_at_589_nm": 4.65, "abbe_number": null, "onset_of_direct_absorption_at_1_per_μm_eV": 1.98, "onset_above_band_gap_eV": 0.9, "onset_of_direct_absorption_at_10_per_μm_eV": 2.11, "direct_absorption_at_589_nm_per_μm": 9.8, "efficiency_of_an_ideal_solar_cell_0.5_μm_thick_by_direct_absorption_percent": 11.0}, "structure": {"origin_choice": 2, "cell": {"a": 10.116}, "sites": [["Zn", "8a", 0.125, 0.125, 0.125], ["Co", "16d", 0.5, 0.5, 0.5], ["Se", "32e", 0.2644, 0.2644, 0.2644]], "relaxed_in": "r²SCAN", "starting_structure": "a calculated one from the Alexandria database"}, "ground_state": {"method": "r²SCAN", "program": "dft", "energy_above_hull_meV_per_atom": 24, "magnetic_order": "none"}, "notes_on_the_results": {"notes": ["The shift to HSE06's gap, of 0.96 eV, is probably set by d or f levels. It would then be false for the other transitions, and this spectrum far from the real one.", "Every transition is moved up by 0.96 eV, which makes the least direct gap 1.80 eV, as in HSE06. The band gap in HSE06 is 1.08 eV, and without phonons nothing is absorbed between the two.", "The transition across r²SCAN's least direct gap, at a point near k = (0.71, 0, 0), is forbidden or nearly so: its Kane energy 2|p|²/m is under 0.01 eV. The first transition at that point whose mean Kane energy is 1 eV or more lies 0.42 eV higher.", "Up to 9 eV, the mean ε₂, smoothed by 0.1 eV, has peaks of 18 at 2.7 eV and 9.8 at 4.8 eV.", "Light of 589 nm lies above the direct gap, so the index there is the real part of a complex one, which we haven't tested and which can change fast with the wavelength. The index rises by 0.6616 from 656 to 486 nm, for an Abbe number of 5.5, which doesn't count, since the crystal absorbs at or near those wavelengths.", "Sunlight (AM1.5G) offers 44.5 mA/cm² above the band gap of 1.08 eV, of which a film 500 nm thick on a mirror, with no reflection at its front, absorbs 15.7 by direct transitions. With only the radiative loss of a perfect absorber with that gap, a film's efficiency would be 11.0%. With so indirect a gap a real film also absorbs with a phonon's help, as silicon does, and could be far more efficient. That is as uncertain as the absorption near the edge.", "The shift exceeds the gap that it corrects, so the strength of the absorption near the edge is uncertain.", "Spin–orbit coupling, which is left out, narrows the least direct gap by 0.15 eV, and may move the onsets by as much. The absorption at 589 nm could then be much stronger.", "If this gap lies between the filled and the empty d levels of Co, HSE06 may overstate it, since in pyrite it sets such levels over 1 eV farther apart than GW does (Zhang and Jiang, 2021, Front. Chem. 9, 747972). The onsets would then be too high, and the index too low.", "The remaining notes are on the crystal's structure and ground state.", "In r²SCAN, a gap as narrow as this crystal's is often half the real one, or less."], "on_the_method": {"known_error": "In our test on pyrite, in which so large a shift was set by d levels, this method put the edge of absorption over 1 eV too high."}}, "run_times": {"this_property": ["HSE06 single point with band energies (14 atoms, 4×4×4 k-mesh, bands at 2 k-points): 30 s on 16 vCPUs (AMD EPYC).", "r²SCAN single point with independent-particle optics (14 atoms, 5×5×5 k-mesh, 182 bands, k·p interpolation between the k-points): 68 s on 4 vCPUs (AMD EPYC).", "r²SCAN single point with independent-particle optics (14 atoms, 5×5×5 k-mesh, 1 k-point for the optics, 40 empty bands): 17 s on 4 vCPUs (AMD EPYC).", "Together these used 14 vCPU-minutes."]}}